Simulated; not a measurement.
{"formula": "YCu4Sn", "space_group": "F-43m", "property": "orbital make-up of the electronic states", "method": {"name": "r²SCAN, with Löwdin's projections of the states", "program": "our DFT code", "known_error": "In our tests on 61 crystals, our DFT code and VASP agreed within 0.05 eV on a centre and 1 point on a share nine times in ten, but another choice of orbitals often changes a share by 10 to 60% of itself, and typically moves a centre by 0.1 eV, or by 0.3 for an early metal's d and 0.7 for a metal's p."}, "notes": ["Our DFT code projects the states on free atoms' orbitals, made orthogonal by Löwdin's method, and our own script averages over energy, so counts and shares are approximate.", "A shell's centre is the mean energy of the middle 80% of its filled states, over all its element's atoms, and its marks are the means around their 10% and 90% points. Its count includes its share of the bonds, so a formally empty shell has one too.", "Energies are from the Fermi level, and states are counted down to −12 eV, or −17 for Y 4d, Sn 5s and Sn 5p. A shell may have gaps between its marks, so its centre is a mean and needn't be a level. Weight in a distant band can pull a mark far out, and the centre too.", "Densities of states are of both spins, and are converged to about 5%, except beside narrow peaks and in dips. Those at the Fermi level are averaged over about 0.1 eV, so beside a steep edge they take in its tail.", "The d shell of Y is wide enough to take in part of the neighbours' states, so its weight in the filled states and at the Fermi level can be too high.", "These states are calculated without spin–orbit coupling, which would split Sn 5p."], "caution": "Some of these results are doubtful; see the notes after them.", "values": {"filled_shells": {"Y 4d": {"electrons_per_atom": 2.4, "centre_eV": -3.61, "lower_mark_eV": -7.2, "upper_mark_eV": -0.5}, "Cu 3d": {"electrons_per_atom": 9.7, "centre_eV": -3.76, "lower_mark_eV": -4.8, "upper_mark_eV": -2.7}, "Sn 5s": {"electrons_per_atom": 1.4, "centre_eV": -8.35, "lower_mark_eV": -10.0, "upper_mark_eV": -2.6}, "Sn 5p": {"electrons_per_atom": 3.2, "centre_eV": -3.85, "lower_mark_eV": -6.7, "upper_mark_eV": -1.5}}, "states_at_the_fermi_level_per_eV_per_atom": 0.58, "mean_states_per_eV_per_atom_in_ranges_from_the_fermi_level": {"−1.5 to 0 eV": 0.21, "−0.3 to 0 eV": 0.45, "0 to 0.3 eV": 0.67, "0 to 1.5 eV": 0.65}, "shares_at_the_fermi_level_percent": {"Y 4d": 32, "Cu 3d": 14, "Sn 5p": 8, "Sn 5s": 6, "the rest": 41}, "states_at_the_fermi_level_per_eV_per_atom_of_its_element": {"Y 4d": 1.09, "Cu 3d": 0.12, "Sn 5s": 0.2, "Sn 5p": 0.28}}, "structure": {"cell": {"a": 7.221}, "sites": [["Y", "4a", 0, 0, 0], ["Cu", "16e", 0.625, 0.625, 0.625], ["Sn", "4c", 0.25, 0.25, 0.25]], "relaxed_in": "r²SCAN", "starting_structure": "a calculated one from the Alexandria database"}, "ground_state": {"method": "r²SCAN", "program": "our DFT code", "energy_above_hull_meV_per_atom": 142, "magnetic_order": "none"}, "notes_on_the_results": {"notes": ["Within 1.5 eV of the Fermi level the density of states, per eV and atom and averaged over about 0.1 eV, is highest (1.03) at the upper end of that range. Within 1.5 eV of the Fermi level it is lowest (0.004) at −1.00 eV.", "The rest of the states lies in shells that aren't named, such as most elements' outer s, or in no orbital, as between the atoms. At the Fermi level it is so large that the named shells are a poor description. Most metals' empty p shells aren't projected on, so their neighbours' counts and shares take in part of that weight."]}, "run_times": {"this_property": ["Our DFT code, r²SCAN single point with density of states (6 atoms, 9×9×9 k-mesh, 16×16×16 k-mesh for the density of states): 36 s on 4 vCPUs (AMD EPYC)."]}}